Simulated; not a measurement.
{"formula": "RbGeSbS4", "space_group": "P2_1/c", "property": "Mössbauer parameters", "of": {"nucleus": "121Sb"}, "method": {"name": "r²SCAN+rVV10", "program": "dft", "known_error": "In our tests its isomer shifts missed 16 measured ones by 0.5 mm/s on average, and its quadrupole couplings missed 83 measured ones of various elements, three of them Sb's, by 10% in the median."}, "notes": ["The parameters are for atoms at rest. Velocities are for the γ ray of 37.13 keV. The coupling is eQVzz, for the ground level's tabulated quadrupole moment Q of −543 mb (Stone, IAEA, INDC(NDS)-0833, 2021).", "The isomer shift is against InSb, from the density at the nucleus by a straight line that is fitted to the measured shifts of 16 sites. In our tests that line put InSb itself at +0.47 mm/s, and not at zero. How well it ranks similar crystals hasn't been tested.", "Spin–orbit coupling is left out, which can move the gradients at and beside Sb. In our tests it moved some heavy elements' by next to nothing, and Bi's in Bi₂Se₃ by over half.", "The remaining notes are on the crystal's structure and ground state.", "The gap in r²SCAN+rVV10 is typically 20 to 30% too narrow, by our tests."], "structure": {"cell": {"a": 6.421, "b": 6.984, "c": 18.498, "beta": 112.22}, "sites": [["Rb", "4e", 0.1594, 0.2263, 0.4596], ["Ge", "4e", 0.3248, 0.7052, 0.8492], ["Sb", "4e", 0.2592, 0.1727, 0.2177], ["S", "4e", 0.0932, 0.7272, 0.4098], ["S", "4e", 0.1051, 0.654, 0.7231], ["S", "4e", 0.4651, 0.0338, 0.1384], ["S", "4e", 0.4719, 0.5499, 0.1177]], "relaxed_in": "r²SCAN+rVV10", "starting_structure": "a guess, made by putting other elements into another crystal's structure, and relaxing or resizing it with learned potentials"}, "values": {"sites": {"Sb": {"isomer_shift_mm_per_s": -6.08, "quadrupole_coupling_mm_per_s": 7.65, "Vzz_1e21_V_per_m2": -17.5, "asymmetry": 0.19, "Vzz_axis": "at 45° to its shortest bond (to S)"}}}, "ground_state": {"method": "r²SCAN+rVV10", "program": "dft", "energy_above_hull_meV_per_atom": 0, "magnetic_order": "none"}, "notes_on_the_results": {"notes": ["By Löwdin's projections, Sb's valence shell holds 1.86 s and 2.30 p electrons, of which the p orbital along the axis of Vzz holds 0.88 electrons, and the two across it 0.71 each on average. These counts move charge from anions to cations, so they compare only between sites with like neighbours, and to about 0.03 electron. In our tests an imbalance of under 0.2 electron followed the gradient poorly. In a few test crystals an s electron was worth about −19 mm/s of shift, and a p electron +1."]}, "run_times": {"this_property": ["r²SCAN+rVV10 single point with electric field gradients (28 atoms, 60 k-points): 12 s on 16 vCPUs (AMD EPYC).", "r²SCAN+rVV10 single point (28 atoms, 60 k-points): 18 s on 16 vCPUs (AMD EPYC).", "Together these used 8.0 vCPU-minutes."]}}